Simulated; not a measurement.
{"formula": "Mg2CdSeS2", "space_group": "Cmc2_1", "property": "surface energy and band edges", "of": {"face": "(1 1 0)", "termination": "MgS, with CdSe at 0.08 Å beneath it as cut"}, "method": {"name": "r²SCAN+rVV10 on a slab, with HSE06 for the band edges that are marked so", "program": "dft", "known_error": "In our tests on ten faces, ionisation energies were on average 0.4 eV off in HSE06 and 0.8 in r²SCAN, and up to 1.1 and 1.7 too low (MgO), and seven faces' affinities 0.3 and 0.4 eV off on average, and up to 0.9 and 1.2; the surface energy is untested."}, "notes": ["The cut breaks 4.2 Cd–Se (2.64 Å) and 4.2 Mg–S (2.44 Å) bonds per nm², for the two new faces together.", "The slab is bare and stoichiometric. A learned potential (PET-OMat) chose its cut and starting positions, from which r²SCAN+rVV10 relaxed it, with its middle held. A reconstruction may have been missed.", "The remaining notes are on the crystal's structure and ground state.", "The gap in r²SCAN+rVV10 is typically 20 to 30% too narrow, by our tests."], "values": {"surface_energy_J_per_m2": 0.61, "ionisation_energy_eV": 6.74, "electron_affinity_eV": 3.81, "ionisation_energy_hse06_eV": 7.08, "electron_affinity_hse06_eV": 3.64, "gap_at_face_eV": 2.93, "tensile_surface_stress_averaged_over_directions_N_per_m": 0.3, "outer_atoms_move_out_from_slab_middle_A": {"S": 0.08, "Mg": -0.41}}, "structure": {"cell": {"a": 12.379, "b": 7.112, "c": 6.644}, "sites": [["Mg", "8b", 0.1739, 0.1601, 0], ["Cd", "4a", 0, 0.3201, 0.4829], ["Se", "4a", 0, 0.3205, 0.8823], ["S", "8b", 0.1735, 0.1604, 0.3684]], "relaxed_in": "r²SCAN+rVV10", "starting_structure": "a calculated one from the Alexandria database", "slab": {"atoms": 36, "thickness_A": 18.5, "surface_cell": {"a": 6.64, "b": 7.14, "gamma": 90.0}}}, "ground_state": {"method": "r²SCAN+rVV10", "program": "dft", "energy_above_hull_meV_per_atom": 59, "magnetic_order": "none"}, "run_times": {"this_property": ["The learned potential PET-OMat, first guess at the structure, which DFT may not use (12 atoms): 13 s on 4 vCPUs (Intel Xeon).", "The learned potential PET-OMat, screening and relaxations of candidate slabs, 3 runs (at most 128 atoms): from 38 s (1 face) to 5.2 min (12 faces) on 16 vCPUs (AMD EPYC), summing to 6.8 min.", "r²SCAN+rVV10 single point, 4 runs (cell with vacuum): from 16 s (36 atoms, 12 k-points) to 67 s (60 atoms, 8 k-points) on 16 vCPUs, summing to 2.4 min.", "r²SCAN+rVV10 single point, 9 runs: from 9 s (12 atoms, 48 k-points) to 50 s (36 atoms, 8 k-points, cell with vacuum) on 4 vCPUs, summing to 4.1 min.", "r²SCAN+rVV10 relaxation in a fixed cell, 3 runs (cell with vacuum): from 39 s (24 atoms, 9 k-points, 4 steps) to 6.3 min (36 atoms, 6 k-points, 5 steps) on 4 vCPUs (AMD EPYC), summing to 7.7 min.", "r²SCAN+rVV10 relaxation in a fixed cell, 3 runs (cell with vacuum): from 35 s (36 atoms, 9 k-points, 4 steps) to 76 s (60 atoms, 6 k-points, 6 steps) on 16 vCPUs (Intel Xeon), summing to 2.5 min.", "r²SCAN+rVV10 single point with band energies, 3 runs (cell with vacuum): from 47 s (36 atoms, 12 k-points, bands at 16 k-points) to 1.8 min (60 atoms, 8 k-points, bands at 14 k-points) on 16 vCPUs (Intel Xeon), summing to 3.6 min.", "r²SCAN+rVV10 single point with band energies, 2 runs (12 atoms, 36 k-points, bands at 1 k-point): 18 to 19 s each on 4 vCPUs (Intel Xeon).", "HSE06 single point with band energies (12 atoms, 36 k-points, bands at 1 k-point): 30 s on 16 vCPUs (Intel Xeon).", "HSE06 single point, 3 runs (cell with vacuum): from 40 s (24 atoms, 4 k-points) to 49 s (36 atoms, 2 k-points) on 16 vCPUs (Intel Xeon), summing to 2.2 min.", "Together these used 5.7 vCPU-hours.", "These runs were for 3 cuts of its faces together."]}}